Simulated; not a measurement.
{"formula": "Ba2In2O5", "space_group": "Ima2", "property": "second-order optical susceptibility", "method": {"name": "r²SCAN perturbation theory to third order, for the electrons at low frequency with the ions held", "program": "The DFT code, with our own scripts for the figures over directions", "known_error": "In our tests on CdTe, ZnGeP₂, GaAs and ZnO, whose gaps in r²SCAN are under 1.5 eV, the largest entries were 1.2, 1.2, 1.35 and 3.2 times those measured with infrared light (ZnO's by Zu et al., arXiv:2304.14532), and a smaller entry was far rougher."}, "notes": ["The response has local fields but no excitons, and keeps r²SCAN's own gap, which is about 1.4 eV on its k-mesh, though a mesh can miss the band edges.", "d is half of χ⁽²⁾, in Voigt's notation with x, y and z along a, b and c. Symmetry, and Kleinman's at low frequency, gives the entries that aren't listed, and all change sign in the inverted crystal.", "A powder's d is Kurtz and Perry's root mean square over orientations, which ignores phase matching. The largest d is a size, without its sign.", "The remaining notes are on the crystal's structure and ground state.", "The gap of an oxide of Zn, Cd, In or tetravalent Sn in r²SCAN is often half the real one."], "caution": "The crystal's structure or ground state is in some doubt; see the notes after the results.", "structure": {"cell": {"a": 16.709, "b": 6.135, "c": 5.983}, "sites": [["Ba", "8c", 0.1089, 0.0152, 0], ["In", "4a", 0, 0, 0.4952], ["In", "4b", 0.25, 0.5632, 0.0263], ["O", "4b", 0.25, 0.6332, 0.3686], ["O", "8c", 0.008, 0.7459, 0.2488], ["O", "8c", 0.1371, 0.0537, 0.4741]], "relaxed_in": "r²SCAN", "starting_structure": "a calculated one from the Materials Project"}, "values": {"powder_d_pm_per_V": 1.56, "largest_d_with_pump_and_harmonic_polarised_alike_pm_per_V": 2.61, "light_polarised_for_that_d": "at θ = 52° from z and φ = 0° from x", "d_pm_per_V": {"d31": -2.12, "d33": -0.75, "d32": -0.47}, "refractive_indices_for_light_polarised": {"along a": 2.094, "along b": 2.017, "along c": 2.011}, "miller_ratio_pm_per_V": 0.049}, "ground_state": {"method": "r²SCAN", "program": "dft", "energy_above_hull_meV_per_atom": 1, "magnetic_order": "none"}, "notes_on_the_results": {"notes": ["Miller's ratio is the powder's d over the cube of the mean linear susceptibility. The run bounds its own numerical error at 0.03 pm/V in an entry of d.", "The remaining notes are on the crystal's structure and ground state.", "Learned potentials relaxed some other structures of this formula and put them higher, and DFT didn't calculate them, so one may still be lower."]}, "run_times": {"this_property": ["r²SCAN DFPT Raman tensors and χ⁽²⁾ with their ground state (18 atoms, 4×4×4 k-mesh, 288-point k-mesh for the field's response in a reduced basis): 64 min on 16 vCPUs (Intel Xeon)."]}}